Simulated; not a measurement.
{"formula": "PtAu4Zn5", "space_group": "P4/mmm", "property": "plasma frequency and Fermi velocity", "method": {"name": "r²SCAN", "program": "The DFT code and BoltzTraP2 26.3.1", "known_error": "In our tests on 28 metals, its plasma frequencies missed the measured ones by 13% in the median and were mostly too high, most of all in the magnets Fe and FeSn, at 1.7 and 2.6 times the measured."}, "notes": ["BoltzTraP2 interpolated the bands from 2189 irreducible k-points. The sums over the Fermi surface are at 300 K, without spin–orbit coupling. The plasma frequency is Drude's, unscreened. All electrons are taken to have one mean free path λ, which isn't calculated. Correlations that make electrons heavier are left out."], "structure": {"cell": {"a": 3.039, "c": 16.608}, "sites": [["Pt", "1a", 0, 0, 0], ["Au", "2g", 0, 0, 0.1956], ["Au", "2g", 0, 0, 0.3989], ["Zn", "1d", 0.5, 0.5, 0.5], ["Zn", "2h", 0.5, 0.5, 0.0925], ["Zn", "2h", 0.5, 0.5, 0.2968]], "relaxed_in": "r²SCAN", "starting_structure": "a calculated one from the Alexandria database"}, "values": {"plasma_frequency_eV": 8.12, "rms_fermi_velocity_1e5_m_per_s": 11.9, "resistivity_times_mean_free_path_1e-16_ohm_m2": 9.28, "lowest_plasma_frequency_eV": 7.87, "highest_plasma_frequency_eV": 8.24, "resistivity_times_mean_free_path_along_best_axis_1e-16_ohm_m2": 8.62, "resistivity_times_mean_free_path_along_worst_axis_1e-16_ohm_m2": 10.9}, "ground_state": {"method": "r²SCAN", "program": "dft", "energy_above_hull_meV_per_atom": 21, "magnetic_order": "none"}, "notes_on_the_results": {"notes": ["The plasma frequency is 8.24 eV in the ab plane and 7.87 along c, with a root mean square of 8.12. On their own k-mesh, these sums have 0.27 states per eV and atom at the Fermi level.", "The resistivity times λ is 8.62 × 10⁻¹⁶ Ω m² in the ab plane and 10.9 along c, with a harmonic mean of 9.28."]}, "run_times": {"this_property": ["r²SCAN single point with band energies (10 atoms, 324 k-points, bands at 63 k-points): 23 s on 4 vCPUs (AMD EPYC).", "r²SCAN single point with band energies, 10 runs (10 atoms, 324 k-points): from 10 s (bands at 144 k-points) to 20 s (bands at 320 k-points) on 16 vCPUs (AMD EPYC), summing to 2.8 min.", "BoltzTraP2, band interpolation and Boltzmann transport, 5 runs (10 atoms, 8 bands): from 14 s (63 irreducible k-points) to 65 s (2,189 irreducible k-points) on 4 vCPUs (AMD EPYC), summing to 2.4 min.", "Together these used 56 vCPU-minutes."]}}